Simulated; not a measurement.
{"formula": "Rb2KPuF6", "space_group": "P2_1/c", "property": "orbital make-up of the electronic states", "method": {"name": "r²SCAN+U (U = 1 eV on Pu), with Löwdin's projections of the states", "program": "dft", "known_error": "We haven't tested it with a U on an f shell, and without a U another choice of orbitals often changes a share by 10 to 60% of itself, and typically moves a centre by 0.1 eV, or by 0.3 for an early metal's d and 0.7 for a metal's p."}, "notes": ["The DFT code projects the states on free atoms' orbitals, made orthogonal by Löwdin's method, and our own script averages over energy, so counts and shares are approximate.", "A shell's centre is the mean energy of the middle 80% of its filled states, over all its element's atoms, and its marks are the means around their 10% and 90% points. Its count includes its share of the bonds, so a formally empty shell has one too.", "What a shell has below the lowest energy that is counted, as in the 2s bands of N, O and F, is left out, so its count can be short.", "Energies are from the valence-band top, and states are counted down to −12 eV, or −17 for Rb 4p and K 3p. A shell may have gaps between its marks, so its centre is a mean and needn't be a level. Weight in a distant band can pull a mark far out, and the centre too.", "The U lowers the filled states of the shell that it acts on and raises the empty ones, so these figures depend on its size.", "In reality the 5f states of Pu are much changed by spin–orbit coupling and by correlation, which are left out, so their figures are only a rough guide.", "The shares of the highest filled and the lowest empty state are means over any states that are degenerate with them. Those within 0.3 eV can differ, since a flatter band nearby can outweigh that state.", "The rest of the states lies in shells that aren't named, such as most elements' outer s, or in no orbital, as between the atoms. Most metals' empty p shells aren't projected on, so their neighbours' counts and shares take in part of that weight.", "The d shell of Pu is wide enough to take in part of the neighbours' states, so its weight in the filled states can be too high.", "These states are calculated without spin–orbit coupling, which would split Rb 4p.", "The remaining notes are on the crystal's structure and ground state.", "With spin–orbit coupling a gap in r²SCAN+U is usually too narrow, so it needn't be nearer the real one than the gap without.", "r²SCAN+U can choose the wrong magnetic order, or give one to a crystal that really has none."], "caution": "The crystal's structure or ground state is in some doubt; see the notes after the results.", "structure": {"cell": {"a": 6.597, "b": 6.781, "c": 11.255, "beta": 124.24}, "sites": [["Rb", "4e", 0.2261, 0.0499, 0.7455], ["K", "2a", 0, 0, 0], ["Pu", "2d", 0.5, 0, 0.5], ["F", "4e", 0.1691, 0.1919, 0.4477], ["F", "4e", 0.2487, 0.7323, 0.4361], ["F", "4e", 0.3739, 0.0489, 0.2677]], "relaxed_in": "r²SCAN+U (U = 1 eV on Pu)", "starting_structure": "a calculated one from the Alexandria database"}, "values": {"filled_shells": {"Rb 4p": {"electrons_per_atom": 6.0, "centre_eV": -11.24, "lower_mark_eV": -11.3, "upper_mark_eV": -11.2}, "K 3p": {"electrons_per_atom": 6.0, "centre_eV": -13.4, "lower_mark_eV": -13.4, "upper_mark_eV": -13.4}, "Pu 6d": {"electrons_per_atom": 1.0, "centre_eV": -5.51, "lower_mark_eV": -7.5, "upper_mark_eV": -5.2}, "Pu 5f": {"electrons_per_atom": 5.2, "centre_eV": -0.37, "lower_mark_eV": -2.9, "upper_mark_eV": 0.0}, "F 2p": {"electrons_per_atom": 5.6, "centre_eV": -5.01, "lower_mark_eV": -5.7, "upper_mark_eV": -4.6}}, "shares_within_0.3_eV_of_the_valence_band_top_percent": {"Pu 5f": 95, "F 2p": 4, "the rest": 1}, "shares_within_0.3_eV_of_the_conduction_band_bottom_percent": {"Pu 5f": 93, "F 2p": 5, "the rest": 2}, "shares_of_the_highest_filled_state_percent": {"Pu 5f": 99, "F 2p": 1}, "shares_of_the_lowest_empty_state_percent": {"Pu 5f": 93, "F 2p": 5, "the rest": 2}, "other_spins_edge_below_the_valence_band_top_eV": 4.41, "other_spins_edge_above_the_conduction_band_bottom_eV": 0.29, "top_and_bottom_have_opposite_spins": false}, "ground_state": {"method": "r²SCAN+U", "program": "dft", "energy_above_hull_meV_per_atom": 30, "magnetic_order": "ferromagnetic", "kind_of_order_is_decided_in_this_method": false}, "notes_on_the_results": {"notes": ["The highest energy at which Rb 4p holds most of the states is −11.11 eV, and the next band begins 5.15 eV above that. The highest energy at which K 3p holds most of the states is −13.36 eV, and the next band begins 1.95 eV above that.", "The remaining notes are on the crystal's structure and ground state.", "The ground state's moments on plutonium are the spins alone, without the orbital moments that spin–orbit coupling brings. The real moments on plutonium, and their order, may be quite different, or they may vanish.", "The magnetic order is undecided, since the lowest states are too close to rank with confidence.", "The electrons with a U may settle in several states, and this is the lowest that a search found in this cell."]}, "run_times": {"this_property": ["r²SCAN+U single point with density of states (20 atoms, 48 k-points, 432-point k-mesh for the density of states, spin-polarised): 3.0 min on 16 vCPUs (Intel Xeon)."]}}